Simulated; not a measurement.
{"formula": "HgCdSe2", "space_group": "R3m", "property": "Bader charges", "method": {"name": "r²SCAN+rVV10, with Bader's analysis of the density", "program": "our DFT code", "known_error": "In our tests on over 100 crystals, our DFT code's and VASP's mean charges of an element differed by 0.01 e in the median, and by about 0.3 e at most, in perchlorates, where our DFT code's match a calculation with all the electrons."}, "notes": ["Sites are numbered by element in the order of the structure's list, and are given only where an element's atoms differ by 0.05 e or more.", "A Bader charge is not an oxidation state: in a salt it's usually smaller, and in an alloy it also counts how the atoms share the space.", "Our own script averages the atoms' charges, and gives any maximum of the density on a bond between two like atoms of a non-metal or metalloid to those atoms.", "Electrons between the atoms, as in an electride, count as an atom's unless the density has a maximum there.", "The values leave out spin–orbit coupling."], "caution": "The crystal's structure or ground state is in some doubt; see the notes after the results.", "values": {"mean_charges_e": {"Hg": 0.43, "Cd": 0.81, "Se": -0.62}, "charges_of_unlike_sites_e": {"Se1": -0.71, "Se2": -0.53}, "mean_basin_volumes_Å3": {"Hg": 27.2, "Cd": 22.3, "Se": 32.6}}, "structure": {"cell": {"a": 4.334, "c": 21.164}, "sites": [["Hg", "3a", 0, 0, 0], ["Cd", "3a", 0, 0, 0.4992], ["Se", "3a", 0, 0, 0.1258], ["Se", "3a", 0, 0, 0.6243]], "relaxed_in": "r²SCAN+rVV10", "starting_structure": "a calculated one from the Alexandria database"}, "ground_state": {"method": "r²SCAN+rVV10", "program": "our DFT code", "energy_above_hull_meV_per_atom": 16, "magnetic_order": "none"}, "notes_on_the_results": {"notes": ["The remaining notes are on the crystal's structure and ground state.", "The ground state's bands, in r²SCAN+rVV10, touch or overlap only slightly, and that functional can close a real gap."]}, "run_times": {"this_property": ["Our DFT code, r²SCAN+rVV10 single point with Bader charges (4 atoms, 2,048 k-points): 36 s on 4 vCPUs (AMD EPYC)."]}}